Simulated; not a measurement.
{"formula": "BaAg2HfF8", "space_group": "P2/m", "property": "spin–orbit splittings at the band edges", "method": {"name": "r²SCAN with spin–orbit coupling", "program": "dft", "known_error": "In our tests on 11 semiconductors with no atom heavier than tellurium, r²SCAN's split-off energies were typically 5% under the measured ones (in Carrier and Wei, arXiv:cond-mat/0403409), while its gaps are usually too narrow, and its spin splittings have had only one test against measurement (Sakano et al., arXiv:1205.3005)."}, "notes": ["The bands, and so the gap, were made self-consistent with spin–orbit coupling, with no atom moved.", "The crystal has an inversion, which with time reversal keeps every level twofold, so no band's spins are split.", "Coordinates of k are in the reciprocal axes of the conventional cell.", "The remaining notes are on the crystal's structure and ground state.", "r²SCAN puts Cu's and Ag's filled d levels too high, so such a compound's gap is typically 1 to 2 eV too narrow, and can close."], "structure": {"cell": {"a": 4.454, "b": 7.858, "c": 5.586, "beta": 95.83}, "sites": [["Ag", "2i", 0, 0.2472, 0], ["Ba", "1g", 0.5, 0, 0.5], ["Hf", "1h", 0.5, 0.5, 0.5], ["F", "2m", -0.0207, 0, 0.2459], ["F", "2n", 0.1121, 0.5, 0.2834], ["F", "4o", 0.3922, 0.3061, 0.7121]], "relaxed_in": "r²SCAN", "starting_structure": "a calculated one from the Alexandria database"}, "values": {"r²SCAN_gap_without_the_coupling_eV": 2.84, "r²SCAN_gap_with_the_coupling_eV": 2.78, "valence_top_at": "zone-boundary point k = (0.5, 0, 0)", "conduction_bottom_at": "Γ", "valence_spin_splitting_meV": 0, "valence_spin_splitting_coefficient_α_eV_Å": 0, "conduction_spin_splitting_meV": 0, "conduction_spin_splitting_coefficient_α_eV_Å": 0}, "ground_state": {"method": "r²SCAN", "program": "dft", "energy_above_hull_meV_per_atom": 97, "magnetic_order": "none"}, "notes_on_the_results": {"notes": ["Without the coupling, neither edge is a threefold level that lies clear of the other bands, so no split-off energy is given."]}, "run_times": {"this_property": ["r²SCAN+SOC single point with band energies (12 atoms, 48 k-points, with a search for the band edges over many further k-points): 12 s on 16 vCPUs (AMD EPYC)."]}}